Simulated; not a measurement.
{"formula": "Mo2FeNi3", "space_group": "P6_3/mmc", "property": "optical response and colour of a metal", "method": {"name": "r²SCAN", "program": "dft", "known_error": "In our tests on 21 metals, its reflectance near 633 nm missed the measured one by 4 percentage points in the median, but by 19 to 28 in copper, TiN and AuAl₂, and in an earlier test by 38 in VN."}, "notes": ["The spectrum is that of independent particles, without local fields or spin–orbit coupling. The free electrons' damping isn't calculated, but taken as 0.1 eV. The transitions between bands are smeared by 0.1 eV, and their lifetimes, which would smooth peaks and dips, are left out.", "A reflectance is a flat surface's at normal incidence, and the colour is that of its mirror reflection in daylight. They and ε are means over polarisations. The film is free-standing and has that mean ε, and the sunlight is AM1.5G. The sphere is far smaller than the wavelength, and a value for a range is a mean over photon energy.", "These are the figures of the magnetic order that is given, and can change much with that order. The plasma energy and colour can be far off if the moments are false.", "The lowest plasmon is taken as the first energy at which ε₁ rises through zero with an ε₂ under 2, or under 5 if that zero is sharp. The strongest peak of energy loss can lie far higher. Over 8 eV ε₁ often grazes zero, so the plasmon can be many eV wide, and another zero could have counted. Its energy hasn't been tested against measurement.", "The remaining notes are on the crystal's structure and ground state.", "r²SCAN puts the magnetic metals Cr, Fe and Co too low in energy beside many of their compounds, so one that has been made can seem unstable, most of all where that element is among its competing phases.", "r²SCAN can give a metal moments that are too large, or that the real one lacks, and can choose the wrong order."], "structure": {"cell": {"a": 4.773, "c": 7.511}, "sites": [["Mo", "4f", "1/3", "2/3", 0.0693], ["Fe", "2a", 0, 0, 0], ["Ni", "6h", 0.8286, 0.6572, 0.25]], "relaxed_in": "r²SCAN", "starting_structure": "a calculated one from the Alexandria database"}, "values": {"unscreened_plasma_energy_of_free_electrons_eV": 3.27, "least_unscreened_plasma_energy_over_polarisations_eV": 2.57, "polarisation_of_plasmon_and_onset": "across c", "lowest_plasmon_eV": 9.31, "interband_onset_eV": null, "reflectance_percent": {"450 nm": 64, "550 nm": 63, "633 nm": 65, "650 nm": 66}, "permittivity_at_633_nm": {"ε1": -4.4, "ε2": 38}, "interband_ε2": {"0.5 eV": 64, "0.75 eV": 62, "1 eV": 52, "1.25 eV": 54, "1.5 eV": 50, "2 eV": 36, "3 eV": 25, "5 eV": 7.6}, "plasmonic_quality_−ε1/ε2_at_633_nm": 0.12, "colour_CIELAB": {"L*": 84, "a*": 1, "b*": 0, "C*": 1}, "sunlight_absorbed_by_an_opaque_piece_percent": 35, "daylight_through_a_10_nm_film_percent": 11, "width_of_hyperbolic_range_eV": 0.0, "absorption_of_a_small_sphere_in_water_um2_per_um3": {"400 to 700 nm": 8.4, "700 to 1350 nm": 2.6}, "mean_interband_ε2_from_800_to_2500_nm": 56}, "ground_state": {"method": "r²SCAN", "program": "dft", "energy_above_hull_meV_per_atom": 84, "magnetic_order": "ferromagnetic"}, "notes_on_the_results": {"notes": ["The free electrons' plasma energy is 3.27 eV (3.6 across c and 2.6 along c). The plasmon is given for light polarised across c, where the crystal conducts best. That polarisation's ε₁ first rises through zero at 0.50 eV, but with an ε₂ of 65 that is too damped to count as a plasmon. The lowest zero that is sharp, or has little loss, is the plasmon at 9.31 eV.", "For light polarised across c, the ε₂ of the transitions between bands is already over 1 at 0.3 eV, the lowest energy that is looked at, so no onset is given. A clear window, in which it stays under 1 just above the plasmon, is looked for only where the plasmon lies under 5 eV.", "The absorption of a small sphere of it in water has no strong, clear peak between 0.5 and 5 eV, but rises to 58 μm² per μm³ by 5 eV. The sphere's plasmon needs ε₁ near −3.5 and a small ε₂.", "From 0.3 eV, the lowest energy that is looked at, to 0.49 eV, ε₁ is negative for one polarisation and positive for another, and that is the widest of several such stretches. But to count as hyperbolic it has to be larger in size than ε₂ in both, and no such range is 0.05 eV wide. Within that stretch it comes nearest at 0.41 eV, where ε is −27 + 76i across c and 32 + 96i along c."]}, "run_times": {"this_property": ["r²SCAN single point with independent-particle optics (12 atoms, 847 k-points, 214 bands, k·p interpolation between the k-points, spin-polarised): 4.9 min on 16 vCPUs (Intel Xeon)."]}}